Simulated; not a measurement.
{"material": "amorphous SiO₂/largely crystalline HfO₂ with an oxide layer of 50% Ce and 50% Li", "family": "dipole layers between amorphous silica and largely crystalline hafnia", "design": {"dopant": "Li", "codopant": "Ce", "share": 50}, "added_cations_1e14_per_cm2": {"Ce": 3.63, "Li": 3.63}, "method": "Learned potentials made this structure. NEP89 quenched the two films, and PET-MAD relaxed them, and then, with every mass set to 25 u, melted the middle of the stack at 5000 K, held it at 3200 K for 4.5 ps, cooled it to 1400 K in 9 ps and then to 100 K, and relaxed it. r²SCAN at 500 eV (PAW, Γ point, dipole correction) then relaxed it for up to 12 steps, towards 0.12 eV/Å. Atoms tagged 0 stayed where the potentials put them, and those tagged 2 moved as one body. The undoped stacks' and crystalline oxides' values were calculated beforehand in the DFT code, with the same PAW files. A threshold shift is the vacuum step of a blank, which is the same stack with a layer of HfO₂, less this stack's.", "check_against_measurements": "This method missed its check: for six elements, differences between mean shifts were 0.32 V off, where 0.25 was allowed and predicting no change gives 0.44. That supports a large change's direction, and not its size. The other quantities are unchecked. No measured shift was compared for Ce. No measured shift was compared for Li.", "limits": "There is no silicon channel, gate metal or fixed charge, and the layer was put at the interface by hand. The potentials have no explicit long-range electrostatics. PET-MAD's energies favour large dipoles more than r²SCAN's do, so it probably exaggerates differences between layers. The slab's free faces can set its gap. The melt's height is fixed by an assumed volume for each oxide, which the added thickness mostly repeats.", "note": "This is one small glass. Its step scatters from glass to glass by 0.6 to 1.2 V, depending on the layer, so only the mean of many is a prediction. A state's shares are as the DFT code divides it among the atoms, and another division would give other shares.", "zero_of_the_shifts": "The blank only adds HfO₂ to HfO₂, which should shift nothing, yet its vacuum step lies 0.26 ± 0.05 V from that of the stack with no layer, for an unknown cause. So the zero of these shifts is unsure by about that much, and those from the blank were mostly more negative than the measured ones.", "threshold_shift_of_all_cells_V": {"mean": -0.729, "standard_error": 0.064, "cells": 121, "mean_from_the_stack_with_no_layer": -0.467}, "r2SCAN": {"vacuum_step_hafnia_less_silica_eV": -0.874, "slab_gap_eV": 1.652, "highest_filled_state_shares": {"O": 0.92, "Si": 0.01, "Hf": 0.03, "Ce": 0.04, "Li": 0.0}, "lowest_empty_state_shares": {"O": 0.04, "Si": 0.0, "Hf": 0.0, "Ce": 0.96, "Li": 0.0}, "threshold_shift_V": -1.022, "largest_force_left_eV_per_angstrom": 0.096, "dopants": {"Ce": {"effective_coordination_number": 5.72, "oxygen_bond_angstrom": 2.272, "share_of_its_oxygens_on_Si": 0.44, "share_of_its_oxygens_on_Hf": 0.72}, "Li": {"effective_coordination_number": 3.2, "oxygen_bond_angstrom": 1.98, "share_of_its_oxygens_on_Si": 0.82, "share_of_its_oxygens_on_Hf": 0.45}}, "Si_O_Si_bridges": 39, "oxygens_on_one_Si": 18, "O_O_bonds": 0}, "structure_from_the_learned_potentials": {"cell_angstrom": [10.5, 10.5, 29.0], "elements": "O O O O Si Si O Si Si Si Si O O Si O O O O Si O O O Si O O O Si Si O Si Si Si Si O O O O Si O O O Si O Si O O O O Si O O O O O O Si Si O Si O O O O O Si O O O O Si O O Hf O O O O O O O O O O O O O O Hf O Hf O Hf O O Hf O O O O O Hf Hf O Hf O O O O O Hf O Hf Hf Hf O Hf O Hf O Hf O O O O O O Hf Hf Hf O Hf O O O Hf Hf Hf O O O O Hf Hf O Ce O O O O Ce Li O Ce Ce Li Li O Li O O O O", "tags": "111001101011111101001001001001000101011101111011100000110100111010100101112111121122211222112212121121212222222112221212121211122212112121121112111111111111111111", "positions_angstrom": [[1.766, 2.903, 10.361], [9.692, 5.678, 15.151], [3.017, 6.2, 13.42], [1.158, 9.436, 7.548], [10.282, 9.322, 8.354], [8.25, 5.576, 14.385], [1.826, 7.99, 11.894], [3.871, 9.848, 6.862], [1.599, 1.555, 11.249], [7.702, 5.45, 6.813], [3.987, 0.137, 9.788], [3.97, 6.762, 10.986], [1.603, 5.404, 11.392], [3.16, 4.182, 15.976], [6.578, 8.992, 12.775], [8.378, 5.286, 12.766], [6.388, 6.367, 6.614], [10.248, 9.474, 12.55], [8.786, 3.986, 9.206], [4.925, 8.612, 6.692], [10.25, 4.46, 9.673], [4.45, 1.598, 9.183], [5.206, 7.167, 7.375], [8.1, 10.268, 11.087], [5.641, 7.363, 8.94], [8.546, 9.056, 5.774], [6.575, 8.267, 14.239], [4.771, 2.083, 7.67], [7.656, 3.997, 6.079], [1.306, 4.427, 10.133], [1.164, 9.407, 5.936], [3.706, 4.853, 8.27], [9.131, 0.048, 6.177], [4.865, 4.887, 9.425], [3.899, 6.18, 7.335], [7.876, 3.757, 10.566], [9.299, 10.493, 7.807], [7.236, 4.759, 11.736], [6.318, 1.2, 12.395], [7.932, 7.285, 14.529], [9.624, 7.906, 7.893], [9.731, 10.185, 11.184], [5.324, 7.25, 14.345], [9.372, 0.881, 15.827], [5.306, 10.07, 10.613], [0.422, 7.996, 5.528], [2.229, 5.536, 15.886], [6.576, 6.089, 11.052], [5.274, 6.317, 10.136], [3.931, 3.467, 7.438], [6.352, 2.299, 7.538], [4.395, 0.877, 6.627], [0.125, 0.099, 5.47], [2.744, 9.601, 5.677], [9.416, 9.716, 15.845], [1.092, 8.756, 13.134], [9.46, 7.758, 6.258], [2.15, 2.944, 15.712], [7.792, 2.586, 6.884], [8.871, 6.288, 6.038], [6.031, 3.944, 12.439], [0.031, 1.1, 11.054], [7.872, 1.574, 15.62], [8.246, 1.367, 5.895], [6.564, 10.255, 11.739], [8.867, 2.793, 8.096], [1.928, 1.883, 12.759], [2.251, 5.004, 8.969], [7.91, 5.144, 8.419], [2.635, 6.583, 11.912], [3.472, 9.816, 8.45], [10.322, 9.315, 9.944], [2.03, 1.166, 14.612], [6.241, 7.729, 17.86], [1.45, 9.44, 23.527], [6.011, 4.376, 17.759], [0.433, 6.156, 19.487], [8.408, 5.996, 19.877], [3.151, 5.717, 19.817], [6.692, 5.942, 23.53], [2.645, 8.158, 19.234], [3.233, 2.633, 19.838], [1.764, 7.69, 21.71], [9.507, 9.445, 23.477], [9.504, 5.949, 23.484], [2.701, 0.381, 18.998], [0.344, 2.332, 19.581], [5.544, 0.692, 23.098], [4.294, 4.199, 21.517], [8.136, 5.945, 22.008], [8.447, 9.336, 19.976], [4.571, 7.555, 19.238], [4.294, 0.692, 21.512], [7.02, 4.194, 21.714], [7.21, 5.967, 18.23], [7.019, 0.693, 21.714], [4.466, 4.195, 15.074], [4.25, 5.952, 23.475], [5.761, 5.941, 19.709], [2.145, 9.681, 13.951], [5.548, 4.194, 23.101], [4.568, 0.98, 19.438], [7.018, 7.694, 21.716], [4.609, 4.233, 19.352], [1.767, 0.692, 21.71], [9.546, 0.693, 21.524], [9.506, 2.443, 23.478], [6.693, 9.444, 23.53], [1.765, 4.196, 21.704], [2.882, 9.441, 21.994], [4.251, 9.444, 23.467], [9.323, 0.608, 19.295], [2.022, 9.423, 17.823], [0.302, 0.692, 23.105], [9.546, 4.196, 21.525], [5.544, 7.693, 23.102], [2.674, 0.429, 10.692], [0.302, 4.192, 23.105], [8.889, 7.266, 17.597], [0.3, 7.69, 23.108], [4.217, 1.468, 14.528], [1.448, 5.938, 23.528], [5.221, 1.118, 17.471], [1.449, 2.445, 23.521], [5.165, 9.544, 19.289], [3.869, 9.155, 16.708], [9.816, 7.791, 15.828], [2.885, 5.943, 21.996], [8.134, 9.444, 22.006], [4.252, 2.444, 23.466], [9.865, 4.214, 19.422], [6.693, 2.443, 23.525], [7.588, 0.31, 18.151], [7.249, 4.541, 15.038], [8.136, 2.443, 22.004], [9.716, 7.792, 19.406], [2.883, 2.445, 21.992], [5.79, 2.574, 19.616], [8.404, 2.471, 19.786], [9.547, 7.69, 21.524], [3.342, 4.073, 17.639], [1.996, 5.983, 18.113], [6.044, 9.723, 17.301], [4.294, 7.692, 21.514], [1.714, 2.235, 18.003], [9.777, 1.445, 17.363], [0.635, 7.658, 14.245], [8.601, 4.356, 17.849], [1.778, 0.483, 16.57], [3.414, 7.533, 15.41], [9.925, 4.339, 16.442], [0.744, 4.298, 17.873], [7.172, 2.513, 17.756], [5.884, 2.453, 14.327], [1.076, 5.719, 14.269], [5.944, 2.535, 11.083], [10.475, 1.382, 14.769], [4.861, 5.417, 13.657], [3.848, 6.675, 17.466], [6.529, 9.372, 15.401], [0.188, 9.546, 18.844], [1.098, 7.668, 16.971]]}, "structure_after_r2SCAN": {"cell_angstrom": [10.5, 10.5, 29.0], "elements": "O O O O Si Si O Si Si Si Si O O Si O O O O Si O O O Si O O O Si Si O Si Si Si Si O O O O Si O O O Si O Si O O O O Si O O O O O O Si Si O Si O O O O O Si O O O O Si O O Hf O O O O O O O O O O O O O O Hf O Hf O Hf O O Hf O O O O O Hf Hf O Hf O O O O O Hf O Hf Hf Hf O Hf O Hf O Hf O O O O O O Hf Hf Hf O Hf O O O Hf Hf Hf O O O O Hf Hf O Ce O O O O Ce Li O Ce Ce Li Li O Li O O O O", "tags": "111001101011111101001001001001000101011101111011100000110100111010100101112111121122211222112212121121212222222112221212121211122212112121121112111111111111111111", "positions_angstrom": [[1.733, 2.865, 10.286], [9.594, 5.565, 15.095], [2.953, 6.148, 13.37], [1.158, 9.436, 7.548], [10.282, 9.322, 8.354], [8.161, 5.495, 14.327], [1.761, 7.937, 11.826], [3.871, 9.848, 6.862], [1.555, 1.537, 11.199], [7.702, 5.45, 6.813], [3.968, 0.135, 9.778], [3.94, 6.739, 10.962], [1.58, 5.348, 11.374], [3.019, 4.061, 15.868], [6.552, 8.925, 12.687], [8.335, 5.185, 12.723], [6.388, 6.367, 6.614], [10.182, 9.446, 12.509], [8.786, 3.986, 9.206], [4.925, 8.612, 6.692], [10.24, 4.468, 9.667], [4.45, 1.598, 9.183], [5.206, 7.167, 7.375], [8.065, 10.263, 11.037], [5.641, 7.363, 8.94], [8.546, 9.056, 5.774], [6.499, 8.167, 14.13], [4.771, 2.083, 7.67], [7.656, 3.997, 6.079], [1.296, 4.396, 10.103], [1.164, 9.407, 5.936], [3.706, 4.853, 8.27], [9.131, 0.048, 6.177], [4.872, 4.884, 9.412], [3.899, 6.18, 7.335], [7.844, 3.717, 10.53], [9.299, 10.493, 7.807], [7.183, 4.703, 11.695], [6.257, 1.143, 12.344], [7.855, 7.202, 14.439], [9.624, 7.906, 7.893], [9.691, 10.173, 11.15], [5.27, 7.126, 14.191], [9.248, 0.775, 15.708], [5.281, 10.028, 10.567], [0.422, 7.996, 5.528], [2.097, 5.418, 15.774], [6.555, 6.065, 11.05], [5.262, 6.313, 10.128], [3.931, 3.467, 7.438], [6.352, 2.299, 7.538], [4.395, 0.877, 6.627], [0.125, 0.099, 5.47], [2.744, 9.601, 5.677], [9.29, 9.611, 15.721], [0.998, 8.672, 13.07], [9.46, 7.758, 6.258], [2.013, 2.829, 15.595], [7.792, 2.586, 6.884], [8.871, 6.288, 6.038], [5.963, 3.88, 12.358], [-0.012, 1.086, 11.01], [7.746, 1.476, 15.489], [8.246, 1.367, 5.895], [6.533, 10.205, 11.68], [8.867, 2.793, 8.096], [1.862, 1.883, 12.708], [2.251, 5.004, 8.969], [7.91, 5.144, 8.419], [2.589, 6.547, 11.864], [3.472, 9.816, 8.45], [10.311, 9.295, 9.937], [1.917, 1.061, 14.523], [6.083, 7.582, 17.724], [1.277, 9.292, 23.397], [5.851, 4.22, 17.638], [0.277, 6.035, 19.364], [8.245, 5.858, 19.74], [3.004, 5.582, 19.692], [6.52, 5.793, 23.399], [2.508, 8.011, 19.104], [3.08, 2.488, 19.707], [1.592, 7.541, 21.58], [9.335, 9.296, 23.347], [9.331, 5.801, 23.354], [2.55, 0.23, 18.897], [0.183, 2.201, 19.476], [5.372, 0.544, 22.968], [4.122, 4.051, 21.387], [7.964, 5.797, 21.878], [8.285, 9.194, 19.845], [4.438, 7.417, 19.143], [4.122, 0.544, 21.382], [6.848, 4.046, 21.584], [7.054, 5.819, 18.084], [6.846, 0.545, 21.583], [4.332, 4.081, 14.966], [4.078, 5.804, 23.345], [5.616, 5.793, 19.575], [2.055, 9.581, 13.89], [5.376, 4.045, 22.971], [4.41, 0.835, 19.326], [6.846, 7.545, 21.586], [4.458, 4.088, 19.237], [1.595, 0.544, 21.58], [9.374, 0.545, 21.393], [9.334, 2.295, 23.348], [6.521, 9.295, 23.4], [1.592, 4.048, 21.574], [2.71, 9.293, 21.864], [4.079, 9.296, 23.337], [9.186, 0.458, 19.174], [1.872, 9.289, 17.71], [0.129, 0.543, 22.974], [9.373, 4.048, 21.394], [5.372, 7.544, 22.972], [2.65, 0.42, 10.672], [0.13, 4.044, 22.975], [8.739, 7.142, 17.467], [0.127, 7.542, 22.978], [4.108, 1.349, 14.47], [1.276, 5.79, 23.398], [5.097, 0.976, 17.368], [1.277, 2.297, 23.391], [5.034, 9.4, 19.184], [3.734, 9.024, 16.614], [9.705, 7.69, 15.733], [2.712, 5.795, 21.866], [7.962, 9.295, 21.876], [4.079, 2.296, 23.336], [9.71, 4.089, 19.297], [6.52, 2.295, 23.395], [7.475, 0.156, 18.006], [7.111, 4.496, 14.96], [7.964, 2.295, 21.874], [9.542, 7.652, 19.286], [2.711, 2.296, 21.862], [5.635, 2.428, 19.516], [8.236, 2.322, 19.652], [9.374, 7.542, 21.394], [3.204, 3.932, 17.521], [1.838, 5.866, 18.0], [5.925, 9.586, 17.212], [4.121, 7.544, 21.384], [1.565, 2.104, 17.898], [9.645, 1.324, 17.249], [0.504, 7.551, 14.131], [8.454, 4.214, 17.721], [1.648, 0.363, 16.468], [3.378, 7.385, 15.325], [9.785, 4.159, 16.332], [0.6, 4.171, 17.768], [7.03, 2.369, 17.676], [5.776, 2.364, 14.23], [0.955, 5.64, 14.186], [5.937, 2.474, 10.996], [10.358, 1.281, 14.656], [4.807, 5.302, 13.578], [3.718, 6.541, 17.35], [6.379, 9.251, 15.303], [0.035, 9.406, 18.714], [0.982, 7.543, 16.853]]}, "run_times": ["melt and quench of 2 cells with the learned potential PET-MAD, 64 runs (162 atoms): 2,129 to 5,358 s each on 4 vCPUs (AMD EPYC, Intel Xeon).", "r²SCAN relaxation, 128 runs (162 atoms): 332 to 5,263 s each on 16 vCPUs (AMD EPYC, Intel Xeon).", "HSE06 single point, 4 runs (162 atoms): 456 to 1,578 s each on 16 vCPUs (AMD EPYC, Intel Xeon)."]}